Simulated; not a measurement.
{"material": "amorphous Si₀.₆Hf₀.₄O₂ on Ge", "family": "amorphous insulators on silicon, germanium and other cubic channels", "design": {"channel": "Ge", "host": "Si", "guest": "Hf", "share": 0.4, "nitrogen": 0}, "what": "one cell of amorphous Si₀.₆Hf₀.₄O₂", "formula": "Hf14O70Si21", "method": "Quenched from the melt with the learned potential PET-MAD, which also gave the vibrations, and relaxed with its cell in r²SCAN (our DFT code). The gap with vibrations is from one snapshot, so its difference from the gap at rest is noisy. A gap is at Γ. It passes over one filled level for every 20 anions, and up to as many empty ones that are spread over fewer than ten atoms. The optical permittivity is from r²SCAN in VASP.", "check_against_measurements": {"summary": "This method failed its check, against internal photoemission from one group on 12 channels and photoemission from seven groups on silicon. Between channels, a change in the insulator's conduction edge over the channel's valence edge was 0.68 eV off (root mean square), where 0.5 was allowed and predicting no change gives 0.70. A change of insulator was 0.69 eV off for electrons, against 0.64, and 0.87 for holes, against 0.92. Without silica, both were about twice as far off as predicting no change. Against internal photoemission, the conduction edges of insulators other than silica lay 0.5 eV too low on silicon, on average, and 0.5 eV too high on germanium. Barriers for holes were 0.7 eV too high on average, and Al₂O₃'s and HfO₂'s on silicon 0.9 to 2.3 eV too high. Nine of the alloy channels weren't compared, SiGe among them. The channel's gap, which the barrier for electrons subtracts, is unchecked, as are the density, the permittivity and the bonds.", "properties": {}}, "caveats": ["By our own rule, a cell is partly crystallised if its cations' strongest Bragg peak is over half a perfect crystal's. Glassy ones have 0.15 to 0.4 of it, and some lie between.", "The hybrid's gaps of these glasses can miss those of real films by about 2 eV either way. Silica's is 9.9 eV against a measured 8.9 (Afanas'ev and Stesmans, 2000)."], "quench_ps": 13.8, "partly_crystallised": false, "density_g_cm3": 4.085, "optical_permittivity_zz": 2.503, "gap_ev": {"r2scan": 5.399, "hse06": 6.018, "dielectric_dependent_pbe0": 8.262, "dielectric_dependent_pbe0_with_vibrations": 7.915}, "cations": {"Hf": {"anions_around": 5.0, "median_bond_angstrom": 1.987}, "Si": {"anions_around": 4.0, "median_bond_angstrom": 1.623}}, "largest_force_left_ev_angstrom": 0.037, "structure_from_learned_potential": {"lattice_angstrom": [[11.942, 0.0, 0.0], [0.0, 11.942, 0.0], [0.0, 0.0, 11.942]], "sites_fractional": [["Si", 0.8834, 0.0066, 0.794], ["O", 0.1379, 0.3828, 0.9442], ["Si", 0.5162, 0.6994, 0.1485], ["Si", 0.3671, 0.5331, 0.4502], ["Hf", 0.1004, 0.4298, 0.7896], ["O", 0.2589, 0.4385, 0.7598], ["O", 0.6671, 0.4428, 0.0384], ["Si", 0.063, 0.0312, 0.9724], ["Si", 0.9782, 0.1484, 0.3739], ["O", 0.8818, 0.9423, 0.6723], ["Si", 0.5353, 0.8456, 0.9371], ["O", 0.4399, 0.5217, 0.5673], ["O", 0.4261, 0.1595, 0.0911], ["O", 0.6725, 0.9708, 0.645], ["O", 0.6278, 0.6136, 0.645], ["O", 0.83, 0.6516, 0.2519], ["O", 0.4568, 0.9197, 0.6642], ["Hf", 0.2404, 0.8179, 0.9498], ["O", 0.8637, 0.1394, 0.7656], ["O", 0.0468, 0.6429, 0.1874], ["O", 0.9543, 0.8312, 0.2664], ["Si", 0.0207, 0.6934, 0.8444], ["O", 0.0017, 0.3283, 0.1124], ["Hf", 0.7427, 0.7141, 0.7828], ["Hf", 0.7345, 0.0343, 0.0228], ["O", 0.3383, 0.1947, 0.8924], ["Si", 0.6566, 0.6985, 0.5394], ["O", 0.2289, 0.0396, 0.1805], ["O", 0.0932, 0.1704, 0.978], ["O", 0.2096, 0.2762, 0.1486], ["O", 0.5512, 0.7788, 0.5245], ["O", 0.0066, 0.6564, 0.9763], ["O", 0.1152, 0.4366, 0.2752], ["O", 0.9503, 0.3175, 0.8881], ["Hf", 0.3266, 0.2828, 0.4895], ["O", 0.5304, 0.0896, 0.5384], ["O", 0.5065, 0.5638, 0.1242], ["Si", 0.5928, 0.4616, 0.1495], ["Hf", 0.1106, 0.9317, 0.2199], ["O", 0.8306, 0.1641, 0.9782], ["O", 0.1283, 0.7784, 0.8355], ["O", 0.5673, 0.7624, 0.0389], ["Hf", 0.2592, 0.1462, 0.0628], ["Hf", 0.0893, 0.5115, 0.4175], ["O", 0.9975, 0.6457, 0.3951], ["Si", 0.7788, 0.9114, 0.59], ["O", 0.2225, 0.661, 0.0164], ["O", 0.5358, 0.096, 0.7663], ["Hf", 0.4981, 0.1415, 0.9197], ["O", 0.9847, 0.4182, 0.5055], ["O", 0.7558, 0.7709, 0.6088], ["O", 0.7922, 0.9592, 0.8829], ["O", 0.4503, 0.9191, 0.3448], ["Si", 0.0436, 0.3046, 0.5514], ["Si", 0.0977, 0.3208, 0.2111], ["O", 0.6152, 0.801, 0.8362], ["O", 0.5213, 0.3054, 0.8869], ["O", 0.0535, 0.3101, 0.6849], ["O", 0.0048, 0.999, 0.8553], ["O", 0.4126, 0.6289, 0.3711], ["Si", 0.9566, 0.6947, 0.2766], ["O", 0.0403, 0.5804, 0.7714], ["O", 0.4998, 0.4857, 0.7756], ["O", 0.1961, 0.9921, 0.9636], ["Si", 0.5412, 0.2087, 0.1524], ["Hf", 0.4804, 0.0688, 0.383], ["O", 0.4013, 0.8458, 0.9152], ["O", 0.0196, 0.0189, 0.3449], ["O", 0.7032, 0.6375, 0.4312], ["O", 0.5721, 0.9773, 0.9688], ["O", 0.3347, 0.8002, 0.5175], ["Si", 0.1002, 0.6842, 0.071], ["O", 0.6165, 0.7126, 0.2427], ["Hf", 0.3519, 0.7864, 0.3449], ["Hf", 0.3802, 0.3342, 0.7881], ["O", 0.7616, 0.9695, 0.1689], ["Hf", 0.8495, 0.966, 0.3073], ["O", 0.382, 0.4068, 0.4012], ["Si", 0.7048, 0.6246, 0.2943], ["O", 0.1986, 0.8265, 0.3078], ["O", 0.1688, 0.3182, 0.4977], ["O", 0.9004, 0.7467, 0.8104], ["Si", 0.0426, 0.2995, 0.988], ["O", 0.3884, 0.2709, 0.6422], ["O", 0.4013, 0.7564, 0.1825], ["Si", 0.4933, 0.5787, 0.6757], ["O", 0.532, 0.3418, 0.1725], ["O", 0.7445, 0.3142, 0.8241], ["O", 0.0531, 0.2299, 0.2993], ["O", 0.6697, 0.4987, 0.2566], ["O", 0.7908, 0.9216, 0.4572], ["O", 0.1223, 0.821, 0.0831], ["O", 0.624, 0.1713, 0.0481], ["Hf", 0.6444, 0.43, 0.8788], ["O", 0.9905, 0.1884, 0.5036], ["O", 0.4341, 0.6993, 0.6958], ["Si", 0.4358, 0.8013, 0.6017], ["O", 0.0037, 0.0038, 0.0887], ["O", 0.3431, 0.153, 0.3954], ["O", 0.2352, 0.5527, 0.4792], ["Si", 0.8434, 0.2327, 0.8623], ["O", 0.7276, 0.5678, 0.8416], ["O", 0.5691, 0.1445, 0.2654], ["Si", 0.5467, 0.022, 0.654], ["O", 0.8493, 0.1304, 0.338]]}, "structure_after_r2scan": {"lattice_angstrom": [[12.135, -0.134, 0.039], [-0.134, 11.858, -0.144], [0.039, -0.144, 11.893]], "sites_fractional": [["Si", 0.8832, 0.0063, 0.7948], ["O", 0.1426, 0.3819, 0.9447], ["Si", 0.514, 0.6986, 0.1485], ["Si", 0.3592, 0.5302, 0.4543], ["Hf", 0.1017, 0.4305, 0.7921], ["O", 0.2565, 0.4332, 0.754], ["O", 0.664, 0.4456, 0.0343], ["Si", 0.0624, 0.0293, 0.9757], ["Si", 0.9785, 0.1523, 0.3703], ["O", 0.8848, 0.944, 0.6696], ["Si", 0.5291, 0.8428, 0.936], ["O", 0.4392, 0.5234, 0.5657], ["O", 0.4257, 0.1568, 0.0893], ["O", 0.6796, 0.9719, 0.6425], ["O", 0.626, 0.6159, 0.6442], ["O", 0.825, 0.656, 0.2502], ["O", 0.4649, 0.9229, 0.6643], ["Hf", 0.2362, 0.8158, 0.948], ["O", 0.8652, 0.1397, 0.7705], ["O", 0.0384, 0.6394, 0.1833], ["O", 0.9563, 0.8321, 0.2619], ["Si", 0.0154, 0.6968, 0.8416], ["O", 0.0123, 0.3328, 0.1188], ["Hf", 0.7402, 0.7197, 0.7809], ["Hf", 0.7277, 0.032, 0.0193], ["O", 0.3405, 0.1936, 0.8912], ["Si", 0.655, 0.6995, 0.5385], ["O", 0.2314, 0.0403, 0.1803], ["O", 0.0946, 0.1695, 0.9827], ["O", 0.2155, 0.277, 0.1513], ["O", 0.5515, 0.7774, 0.5234], ["O", 0.9962, 0.6677, 0.975], ["O", 0.1281, 0.4431, 0.2803], ["O", 0.9525, 0.3161, 0.8988], ["Hf", 0.3282, 0.2728, 0.4982], ["O", 0.5429, 0.0896, 0.5362], ["O", 0.504, 0.5618, 0.1223], ["Si", 0.5894, 0.4618, 0.1459], ["Hf", 0.1149, 0.9327, 0.2248], ["O", 0.8262, 0.1622, 0.9822], ["O", 0.123, 0.7827, 0.8342], ["O", 0.5616, 0.7626, 0.0384], ["Hf", 0.2611, 0.1454, 0.0621], ["Hf", 0.0905, 0.5251, 0.4173], ["O", 0.9912, 0.6514, 0.3934], ["Si", 0.7839, 0.9137, 0.5851], ["O", 0.2094, 0.6555, 0.0069], ["O", 0.5482, 0.1003, 0.7649], ["Hf", 0.498, 0.1436, 0.9157], ["O", 0.0059, 0.4152, 0.5006], ["O", 0.7558, 0.7733, 0.6042], ["O", 0.789, 0.9546, 0.8786], ["O", 0.4554, 0.9149, 0.3464], ["Si", 0.0454, 0.2984, 0.5556], ["Si", 0.1075, 0.3245, 0.2157], ["O", 0.6089, 0.7974, 0.835], ["O", 0.5214, 0.3085, 0.8851], ["O", 0.0381, 0.3145, 0.6895], ["O", 0.0003, 0.9985, 0.8597], ["O", 0.4006, 0.6244, 0.3707], ["Si", 0.9517, 0.6955, 0.2738], ["O", 0.0408, 0.5796, 0.774], ["O", 0.4985, 0.4887, 0.7752], ["O", 0.1929, 0.9905, 0.9628], ["Si", 0.5397, 0.2073, 0.1496], ["Hf", 0.4886, 0.0667, 0.3826], ["O", 0.3969, 0.8409, 0.9159], ["O", 0.0202, 0.0225, 0.3439], ["O", 0.6996, 0.6375, 0.4288], ["O", 0.5671, 0.9761, 0.9658], ["O", 0.3379, 0.8009, 0.5207], ["Si", 0.0929, 0.684, 0.068], ["O", 0.6141, 0.7137, 0.2418], ["Hf", 0.3502, 0.7852, 0.3471], ["Hf", 0.3796, 0.3378, 0.7914], ["O", 0.7604, 0.966, 0.1622], ["Hf", 0.8523, 0.9665, 0.2978], ["O", 0.3662, 0.4011, 0.4066], ["Si", 0.701, 0.6271, 0.2915], ["O", 0.2001, 0.8288, 0.3127], ["O", 0.1732, 0.2809, 0.522], ["O", 0.8992, 0.7466, 0.8018], ["Si", 0.0478, 0.2998, 0.9925], ["O", 0.3994, 0.2701, 0.6474], ["O", 0.4002, 0.7521, 0.1848], ["Si", 0.4928, 0.5805, 0.6757], ["O", 0.5293, 0.3413, 0.17], ["O", 0.7504, 0.3171, 0.8305], ["O", 0.0599, 0.236, 0.305], ["O", 0.6658, 0.4997, 0.2529], ["O", 0.7966, 0.9251, 0.4516], ["O", 0.1273, 0.8193, 0.0879], ["O", 0.6212, 0.1722, 0.0437], ["Hf", 0.6456, 0.4313, 0.8745], ["O", 0.9768, 0.1906, 0.5022], ["O", 0.4352, 0.7014, 0.6966], ["Si", 0.4393, 0.8023, 0.6024], ["O", 0.0077, 0.0007, 0.0941], ["O", 0.3522, 0.1437, 0.4006], ["O", 0.2313, 0.5535, 0.4912], ["Si", 0.8444, 0.2339, 0.8693], ["O", 0.7244, 0.5737, 0.8384], ["O", 0.5702, 0.144, 0.2608], ["Si", 0.5572, 0.0239, 0.6518], ["O", 0.8549, 0.1327, 0.3231]]}, "run_times": ["r²SCAN and HSE06 on the channel's crystal in our DFT code (8 atoms): 44 s on 16 vCPUs (Intel Xeon).", "melt, quench and vibrations of the glass with PET-MAD, 6 runs (105 atoms): 2,410 to 2,754 s each on 4 vCPUs (AMD EPYC).", "r²SCAN relaxation of the glass in our DFT code, 6 runs (105 atoms): 123 to 707 s each on 16 vCPUs (AMD EPYC, Intel Xeon).", "levels of the glass in our DFT code, once with HSE06 and twice with dielectric-dependent PBE0, 6 runs (105 atoms): 325 to 522 s each on 16 vCPUs (AMD EPYC).", "melt and quench of the insulator on the channel with PET-MAD, 10 runs (239 atoms): 685 to 4,599 s each on 16 vCPUs (AMD EPYC, Intel Xeon).", "r²SCAN relaxation of the stack in our DFT code, 10 runs (239 atoms): 248 to 460 s each on 16 vCPUs (AMD EPYC, Intel Xeon)."]}